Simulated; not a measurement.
{"title": "On HfF₄(100) with one added HfF₄ unit, one Hf atom takes 2 CO", "sort": "ligand addition", "process": "A model of a step in thermal atomic layer etching. Materials and reagents are varied systematically, so this pair needn't be a known or workable etch.", "surface": "HfF₄(100) with one added HfF₄ unit. The reacting atom is the added Hf. As prepared it has 6 F as neighbours, of which 2 F are terminal. But the starting surface here is a rebuilt form that a search found, 0.09 eV below the prepared one in r²SCAN+rVV10, in which the Hf atom has 6 F as neighbours.", "notation": "Each energy is that of its equation's right side less the left, so it's negative where energy is released. What isn't in square brackets is a gas.", "series": [{"series": "On fluorides and fluorinated surfaces, a metal atom takes 2 CO", "what_changes": "the surface", "here": "HfF₄(100) with one added HfF₄ unit"}, {"series": "On surfaces of HfF₄, a metal atom takes 2 CO", "what_changes": "the face or the site", "here": "HfF₄(100) with one added HfF₄ unit"}, {"series": "On HfF₄(100) with one added HfF₄ unit, one Hf atom takes 2 of a neutral base", "what_changes": "the ligand", "here": "CO"}, {"series": "On HfF₄(100) with one added HfF₄ unit, one Hf atom takes one CO after another", "what_changes": "their number", "here": 2}], "method": {"slab": "The slab was cut from the crystal, at r²SCAN+rVV10's lattice, as a stoichiometric and nonpolar one whose ending the learned potential PET-MAD chose. Both its sides were relaxed in r²SCAN+rVV10 before its lowest atoms were held. One formula unit was then put on top, in the lowest place that the potential found, as a model of a rough surface. A search with that potential then led to a lower form of its top, which DFT confirmed and relaxed. For this record DFT relaxed all but the 54 held atoms of the slab's 165 (Hf₃₃F₁₃₂), in a periodic cell of 12.51 by 12.51 Å at 104° (1.52 nm²) that is 35 Å high.", "dft": "Plane-wave PAW DFT in our DFT code, with a cutoff of 570 eV (around which the plane waves fade out), the Γ point alone, Gaussian smearing of 0.02 eV and a dipole correction. Each gas is one molecule in a box, at the same cutoff. Structures were converged on r²SCAN+rVV10's own forces, to 0.03 eV/Å unless a doubt says otherwise, by our optimiser, in which a learned potential only chooses the next point. Each energy is then a single point with a search for lower electronic states, magnetic ones included. The values in HSE06-D3(BJ), rev-vdW-DF2, RPBE and ωB97M-V are such single points on r²SCAN+rVV10's structures, and not those methods' own minima or saddles. RPBE has no dispersion term, so can put a state that dispersion binds, as it does a large adsorbed molecule, far too high.", "search": "Each changed surface was searched with the potential PET-MAD-S 1.6, learned from r²SCAN without spin, with D3(BJ) added, in 144 to 480 relaxations from random starts, short hot dynamics, ligands placed anew and hops of anions. Only forms in which every ligand is whole and bonded to the reacting atom, and no other metal atom has moved by over 1.6 Å, were counted. Those counts include a deeper search, from new starts and with more moves of anions, for the surface with 2 CO on its Hf atom and the surface without its Hf atom and 4 F. The vacancy was also searched without the limit on moves, which gained 0.1 eV at most. More starts were then made from these states' forms and their relatives' (with other ligands, or more or fewer, on this slab or a like one), and most were first relaxed and ranked with a second learned potential. Such a start led DFT to the given form of [the starting surface]. This record's counts and times leave out that ranking, and the starts that weren't kept. Molecules' shapes and spins were searched with the learned potential OrbMol-v2. DFT relaxed the lowest one or few of each, and its own lowest is given. A lower form may exist.", "crystal": "The bulk crystal is HfF₄ in the space group C2/c, relaxed in r²SCAN+rVV10, with a 3×3×4 mesh of k-points."}, "known_errors": ["This sort of step hasn't been checked against measurements on surfaces.", "A search with twice the effort and another seed led DFT to a form of one of the changed surfaces over 0.1 eV lower in 11 of 46 repeated cases (by up to 1.33 eV). Those repeats were made without any deeper search. On halides, slabs with 1.5 to 2.1 times the atoms changed 12 cases' energies by 0.076 eV on average (2.1% of their mean size), and by at most 0.22. VASP, on the same structures and where it found the same total moments, changed 26 cases' energies by 0.035 eV on average (1.3% of their mean size), and by at most 0.18. A finer k-mesh changed 24 cases' energies by 0.007 eV on average (0.2% of their mean size), and by at most 0.08.", "With two or more ligands on the atom, one search alone can miss a far lower form. ", "Molecules and crystals passed our check of the changes between like cases, against measured or tabulated enthalpies, which include the vibrations that these energies lack. r²SCAN+rVV10's mean errors, with their shares of the enthalpies' mean size, were 0.17 eV (5%) for 19 sublimations of halides, 0.10 eV (9%) for 13 gaseous dimers and adducts, 0.31 eV (33%) for 9 gas reactions that each exchange two to four F for Cl (half of it from InF₃ alone) and 0.33 eV (35%) for 4 reactions that form gaseous acetylacetonates. In the first two groups its values mostly lie above the enthalpies. On r²SCAN+rVV10's structures the four shares were 4, 8, 50 and 52% in HSE06-D3(BJ); 11, 10, 39 and 46% in rev-vdW-DF2; 43, 42, 41 and 53% in RPBE; 4, 5, 35 and 24% in ωB97M-V.", "Energies are electronic ones, extrapolated to no smearing, with no zero-point, thermal or entropy terms and no spin–orbit coupling. They hold for this slab and coverage, and the slab's size wasn't varied for this case.", "These are differences between minima. No barrier was calculated, nor any decomposition of the ligands, and each gas is the one written molecule, though some would condense or form larger ones."], "values": [{"quantity": "energy to take up the last ligand", "definition": "[the surface with 1 CO on its Hf atom] + CO → [the surface with 2 CO on its Hf atom]", "eV": {"r²SCAN+rVV10": -0.5, "HSE06-D3(BJ)": -0.31, "rev-vdW-DF2": -0.28, "RPBE": 0.43, "ωB97M-V": -0.39}, "agreement": "The 4 methods with dispersion agree on the sign, and span 0.22 eV, or 44% of r²SCAN+rVV10's value. RPBE, without dispersion, has the opposite sign to r²SCAN+rVV10."}, {"quantity": "energy for the atom to leave with its ligands", "definition": "[the surface with 2 CO on its Hf atom] → [the surface without its Hf atom and 4 F] + HfF₄(CO)₂", "eV": {"r²SCAN+rVV10": 2.52, "HSE06-D3(BJ)": 1.97, "rev-vdW-DF2": 1.62, "RPBE": -0.56, "ωB97M-V": 2.46}, "agreement": "The 4 methods with dispersion agree on the sign, and span 0.90 eV, or 36% of r²SCAN+rVV10's value. RPBE, without dispersion, has the opposite sign to r²SCAN+rVV10."}, {"quantity": "energy for the atom to leave as its plain halide", "definition": "[the starting surface] → [the surface without its Hf atom and 4 F] + HfF₄", "eV": {"r²SCAN+rVV10": 2.21, "HSE06-D3(BJ)": 1.61, "rev-vdW-DF2": 1.27, "RPBE": -0.78, "ωB97M-V": 2.27}, "agreement": "The 4 methods with dispersion agree on the sign, and span 1.00 eV, or 45% of r²SCAN+rVV10's value. RPBE, without dispersion, has the opposite sign to r²SCAN+rVV10."}, {"quantity": "energy of the whole removal from this site", "definition": "[the starting surface] + 2 CO → [the surface without its Hf atom and 4 F] + HfF₄(CO)₂", "eV": {"r²SCAN+rVV10": 1.55, "HSE06-D3(BJ)": 1.06, "rev-vdW-DF2": 0.77, "RPBE": -0.94, "ωB97M-V": 1.71}, "agreement": "The 4 methods with dispersion agree on the sign, and span 0.94 eV, or 61% of r²SCAN+rVV10's value. RPBE, without dispersion, has the opposite sign to r²SCAN+rVV10."}, {"quantity": "energy of the whole removal from the bulk crystal", "definition": "[one Hf atom's share of the bulk crystal] + 2 CO → HfF₄(CO)₂", "eV": {"r²SCAN+rVV10": 2.07, "HSE06-D3(BJ)": 1.83, "rev-vdW-DF2": 1.48, "RPBE": 0.33, "ωB97M-V": 2.21}, "agreement": "The 4 methods with dispersion agree on the sign, and span 0.73 eV, or 35% of r²SCAN+rVV10's value. RPBE, without dispersion, has the same sign as r²SCAN+rVV10."}], "notes": ["HSE06-D3(BJ), rev-vdW-DF2 and above all RPBE put the prepared surface below the rebuilt one, which shifts their values wherever only one side is rebuilt.", "With 2 CO, 1 of the surface's own F has gone to a new site, and that state's energy includes this, on which the methods can differ much."], "states": {"about": "All of these are r²SCAN+rVV10's, unless a key names another method. An atom's number is its place in the cell, and a bonded neighbour is any atom within about 1.3 times the sum of the covalent radii. A slab's gap and edges are those of the whole thin slab at its k-points, surface states and underside included, so they aren't the material's own. Where a molecule has no bound empty level, its LUMO is a state of its box. The dipole is the whole cell's, and is positive where its positive end is on top. Numbers differ from state to state. Positions are those of the reacting atom, its ligands and their bonded neighbours, or of the atoms around a vacancy, with the vacuum along +z.", "each": [{"state": "the starting surface", "formula": "Hf₃₃F₁₃₂", "other_starts_relaxed_by_dft_lie_higher_by_eV": [0.09], "bonded_neighbours_Å": {"Hf161": "F165 1.88, F150 1.98, F163 2.03, F162 2.05, F144 2.06, F164 2.07"}, "bonds_that_tie_it_to_the_surface_Å": {"Hf161": [1.98, 2.03, 2.05, 2.06, 2.07]}, "bader_charges_e": {"Hf161": 2.91}, "gap_eV": {"r²SCAN+rVV10": 5.83, "HSE06-D3(BJ)": 7.43}, "band_edges_from_the_vacuum_eV": {"r²SCAN+rVV10": {"highest_filled": -10.15, "lowest_empty": -4.32}, "HSE06-D3(BJ)": {"highest_filled": -11.32, "lowest_empty": -3.89}}, "dipole_e_Å": 0.37, "positions_Å": "F144 2.66 -0.51 17.29; F150 2.11 -2.61 18.68; Hf161 2.89 -0.89 19.29; F162 3.44 1.08 19.09; F163 0.98 -0.21 19.30; F164 4.79 -1.47 18.71; F165 3.14 -1.11 21.14"}, {"state": "the surface with 1 CO on its Hf atom", "formula": "Hf₃₃COF₁₃₂", "other_starts_relaxed_by_dft_lie_higher_by_eV": [0.1, 0.12, 0.15], "bonded_neighbours_Å": {"Hf161": "F165 1.89, F162 1.89, F150 2.06, F144 2.13, F163 2.14, F164 2.29, C166 2.48"}, "bonds_that_tie_it_to_the_surface_Å": {"Hf161": [2.06, 2.13, 2.14, 2.29]}, "ligands'_bonds_to_metal_atoms_Å": ["CO: C166–Hf161 2.48"], "rise_from_its_starting_place_Å": 0.49, "bader_charges_e": {"Hf161": 2.86, "C166": 1.2, "sum over the ligands": 0.07}, "gap_eV": {"r²SCAN+rVV10": 5.72, "HSE06-D3(BJ)": 7.26}, "dipole_e_Å": 0.15}, {"state": "the surface with 2 CO on its Hf atom", "formula": "Hf₃₃C₂O₂F₁₃₂", "other_starts_relaxed_by_dft_lie_higher_by_eV": [0.01, 0.08, 0.13], "bonded_neighbours_Å": {"Hf161": "F165 1.90, F162 1.97, F150 2.01, F163 2.04, F144 2.06, C166 2.51, C168 2.54"}, "bonds_that_tie_it_to_the_surface_Å": {"Hf161": [1.97, 2.01, 2.04, 2.06]}, "ligands'_bonds_to_metal_atoms_Å": ["CO: C166–Hf161 2.51", "CO: C168–Hf161 2.54"], "rise_from_its_starting_place_Å": 0.33, "bader_charges_e": {"Hf161": 2.85, "C166": 1.18, "C168": 1.19, "sum over the ligands": 0.14}, "gap_eV": {"r²SCAN+rVV10": 5.66, "HSE06-D3(BJ)": 7.3}, "band_edges_from_the_vacuum_eV": {"r²SCAN+rVV10": {"highest_filled": -9.74, "lowest_empty": -4.08}, "HSE06-D3(BJ)": {"highest_filled": -10.88, "lowest_empty": -3.58}}, "dipole_e_Å": 0.89, "positions_Å": "F144 3.23 1.02 19.03; F150 2.06 -2.19 18.26; Hf161 2.79 -0.90 19.63; F162 4.47 -1.08 18.62; F163 0.95 -0.09 19.32; F165 3.18 -0.49 21.44; C166 3.94 -2.97 20.46; O167 4.53 -3.77 20.96; C168 1.15 -2.32 20.95; O169 0.45 -2.88 21.63"}, {"state": "CO", "formula": "CO", "bader_charges_e": {"C1": 1.21}}, {"state": "the surface without its Hf atom and 4 F", "formula": "Hf₃₂F₁₂₈", "other_starts_relaxed_by_dft_lie_higher_by_eV": [0.29], "bonded_neighbours_Å": {"F144": "Hf24 1.88", "F149": "Hf32 1.87", "F160": "Hf29 1.87", "Hf24": "F144 1.88, F145 1.91, F123 2.11, F118 2.12, F132 2.16, F117 2.19, F133 2.23", "Hf25": "F143 1.87, F133 2.01, F119 2.02, F110 2.02, F124 2.04, F116 2.11", "Hf32": "F149 1.87, F111 2.06, F138 2.06, F135 2.07, F115 2.09, F140 2.13, F137 2.18", "Hf27": "8 F at 2.06 to 2.13"}, "gap_eV": {"r²SCAN+rVV10": 6.04, "HSE06-D3(BJ)": 7.61}, "dipole_e_Å": 0.0, "positions_Å": "Hf24 2.93 2.69 17.87; Hf25 -0.49 0.46 17.83; Hf27 2.47 -0.37 15.09; Hf32 2.19 -4.04 16.97; F144 3.65 1.93 19.43; F149 2.15 -3.84 18.83; F160 5.85 -2.02 18.85"}, {"state": "HfF₄(CO)₂", "formula": "HfC₂O₂F₄", "bonded_neighbours_Å": {"Hf1": "F2 1.90, F4 1.90, F5 1.92, F3 1.92, C6 2.67, C8 2.67"}, "bader_charges_e": {"Hf1": 2.78, "F2": -0.7, "F3": -0.72, "F4": -0.7, "F5": -0.72, "C6": 1.2, "C8": 1.2}, "homo_lumo_gap_eV": {"r²SCAN+rVV10": 6.53, "HSE06-D3(BJ)": 8.08}, "positions_Å": "Hf1 7.57 9.57 7.55; F2 6.60 8.20 6.67; F3 6.70 9.89 9.23; F4 7.13 11.03 6.41; F5 9.43 9.20 7.29; C6 8.85 11.66 8.61; O7 9.36 12.57 9.01; C8 8.05 7.39 9.00; O9 8.21 6.44 9.57"}, {"state": "HfF₄", "formula": "HfF₄", "bonded_neighbours_Å": {"Hf1": "F5 1.89, F2 1.89, F4 1.89, F3 1.89"}, "bader_charges_e": {"Hf1": 2.78, "F5": -0.69}}]}, "run_times": ["r²SCAN+rVV10 relaxation in our DFT code, with the learned potential PET-MAD choosing the steps, 14 runs (160 to 169 atoms): 95 to 344 s each on 16 vCPUs (AMD EPYC, AMD EPYC 9755, Intel Xeon).", "r²SCAN+rVV10 single point in our DFT code, with a search for lower electronic states, 14 runs (160 to 169 atoms): 235 to 624 s each on 16 vCPUs (AMD EPYC, AMD EPYC 9755, Intel Xeon).", "search for low forms with the learned potential PET-MAD and D3(BJ), 7 runs (160 to 169 atoms): 2,479 to 6,588 s each on 16 vCPUs (AMD EPYC).", "search for low forms with the learned potential PET-MAD and D3(BJ) (165 atoms): 3,298 s on 32 vCPUs (AMD EPYC).", "rev-vdW-DF2 single point in our DFT code, with a search for lower electronic states, 5 runs (160 to 169 atoms): 113 to 233 s each on 16 vCPUs (AMD EPYC, AMD EPYC 9755, Intel Xeon, Intel Xeon Platinum 8488C).", "RPBE single point in our DFT code, with a search for lower electronic states, 5 runs (160 to 169 atoms): 76 to 244 s each on 16 vCPUs (AMD EPYC, AMD EPYC 9755, Intel Xeon 6975P-C).", "HSE06-D3(BJ) single point in our DFT code, with a search for lower electronic states, 3 runs (165 to 169 atoms): 26 to 30 s each on one H100.", "ωB97M-V single point in our DFT code, with a search for lower electronic states, 3 runs (165 to 169 atoms): 86 to 92 s each on one H100.", "search for a molecule's low forms with the learned potential OrbMol-v2, 3 runs (3 to 9 atoms): 7 to 19 s each on 8 vCPUs (AMD EPYC, Intel Xeon).", "r²SCAN+rVV10 relaxation of a molecule in our DFT code, with the learned potential OrbMol-v2 choosing the steps, 3 runs (2 to 9 atoms): 11 to 53 s each on 16 vCPUs (AMD EPYC).", "r²SCAN+rVV10 single point of a molecule in our DFT code, with a search for lower electronic states, 3 runs (2 to 9 atoms): 36 to 91 s each on 8 vCPUs (AMD EPYC).", "rev-vdW-DF2 single point of a molecule in our DFT code, with a search for lower electronic states, 3 runs (2 to 9 atoms): 18 to 54 s each on 8 vCPUs (AMD EPYC).", "RPBE single point of a molecule in our DFT code, with a search for lower electronic states, 3 runs (2 to 9 atoms): 11 to 35 s each on 8 vCPUs (AMD EPYC).", "HSE06-D3(BJ) single point of a molecule in our DFT code, with a search for lower electronic states (2 atoms): 18 s on 8 vCPUs (AMD EPYC).", "ωB97M-V single point of a molecule in our DFT code, with a search for lower electronic states (2 atoms): 92 s on 8 vCPUs (AMD EPYC).", "HSE06-D3(BJ) single point in our DFT code, with a search for lower electronic states, 2 runs (160 atoms): 26 to 27 s each on one H200.", "ωB97M-V single point in our DFT code, with a search for lower electronic states, 2 runs (160 atoms): 71 to 72 s each on one H200.", "HSE06-D3(BJ) single point of a molecule in our DFT code, with a search for lower electronic states, 2 runs (5 to 9 atoms): 11 to 17 s each on one H200.", "ωB97M-V single point of a molecule in our DFT code, with a search for lower electronic states (9 atoms): 26 s on one H200.", "ωB97M-V single point of a molecule in our DFT code, with a search for lower electronic states (5 atoms): 17 s on one H100.", "r²SCAN+rVV10 single point of the bulk crystal in our DFT code, with a search for lower electronic states (30 atoms): 32 s on 16 vCPUs (AMD EPYC).", "rev-vdW-DF2 single point of the bulk crystal in our DFT code, with a search for lower electronic states (30 atoms): 13 s on 16 vCPUs (AMD EPYC).", "RPBE single point of the bulk crystal in our DFT code, with a search for lower electronic states (30 atoms): 12 s on 16 vCPUs (AMD EPYC).", "HSE06-D3(BJ) single point of the bulk crystal in our DFT code, with a search for lower electronic states (30 atoms): 26 s on one H200.", "ωB97M-V single point of the bulk crystal in our DFT code, with a search for lower electronic states (30 atoms): 43 s on one H200."]}